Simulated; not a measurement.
{"formula": "Ni2AgGa2", "space_group": "P4/mbm", "property": "optical response and colour of a metal", "method": {"name": "r²SCAN", "program": "dft", "known_error": "In our tests on 21 metals, its reflectance near 633 nm missed the measured one by 4 percentage points in the median, but by 19 to 28 in copper, TiN and AuAl₂, and in an earlier test by 38 in VN."}, "notes": ["The spectrum is that of independent particles, without local fields or spin–orbit coupling. The free electrons' damping isn't calculated, but taken as 0.1 eV. The transitions between bands are smeared by 0.1 eV, and their lifetimes, which would smooth peaks and dips, are left out.", "A reflectance is a flat surface's at normal incidence, and the colour is that of its mirror reflection in daylight. They and ε are means over polarisations. The film is free-standing and has that mean ε, and the sunlight is AM1.5G. The sphere is far smaller than the wavelength, and a value for a range is a mean over photon energy.", "r²SCAN puts the filled d bands of Ag too high, so any transitions from them begin too low, in a true metal by some tenths of an eV.", "The lowest plasmon is taken as the first energy at which ε₁ rises through zero with an ε₂ under 2, or under 5 if that zero is sharp. The strongest peak of energy loss can lie far higher. Over 8 eV ε₁ often grazes zero, so the plasmon can be many eV wide, and another zero could have counted. Its energy hasn't been tested against measurement."], "structure": {"cell": {"a": 6.984, "c": 2.721}, "sites": [["Ni", "4g", 0.1337, 0.6337, 0], ["Ag", "2a", 0, 0, 0], ["Ga", "4h", 0.3384, 0.8384, 0.5]], "relaxed_in": "r²SCAN", "starting_structure": "a calculated one from the Alexandria database"}, "values": {"unscreened_plasma_energy_of_free_electrons_eV": 5.2, "least_unscreened_plasma_energy_over_polarisations_eV": 4.94, "polarisation_of_plasmon_and_onset": "along c", "lowest_plasmon_eV": 14.11, "interband_onset_eV": null, "reflectance_percent": {"450 nm": 48, "550 nm": 54, "633 nm": 56, "650 nm": 54}, "permittivity_at_633_nm": {"ε1": 4.2, "ε2": 24}, "interband_ε2": {"0.5 eV": 33, "0.75 eV": 21, "1 eV": 16, "1.25 eV": 14, "1.5 eV": 17, "2 eV": 24, "3 eV": 11, "5 eV": 11}, "colour_CIELAB": {"L*": 79, "a*": 0, "b*": 6, "C*": 6}, "sunlight_absorbed_by_an_opaque_piece_percent": 44, "daylight_through_a_10_nm_film_percent": 23, "width_of_hyperbolic_range_eV": 0.0, "absorption_of_a_small_sphere_in_water_um2_per_um3": {"400 to 700 nm": 16, "700 to 1350 nm": 7.3}, "mean_interband_ε2_from_800_to_2500_nm": 19}, "ground_state": {"method": "r²SCAN", "program": "dft", "energy_above_hull_meV_per_atom": 91, "magnetic_order": "none"}, "notes_on_the_results": {"notes": ["The free electrons' plasma energy is 5.20 eV (4.9 across c and 5.7 along c). The plasmon is given for light polarised along c, where the crystal conducts best. That polarisation's ε₁ first rises through zero at 1.41 eV, but with an ε₂ of 5.6 that is too damped to count as a plasmon. The lowest zero that is sharp, or has little loss, is the plasmon at 14.11 eV.", "Up to 8 eV, the mean ε₂ of the transitions between bands has a local peak of 24 at 2.0 eV. For light polarised along c, the ε₂ of the transitions between bands is already over 1 at 0.3 eV, the lowest energy that is looked at, so no onset is given. A clear window, in which it stays under 1 just above the plasmon, is looked for only where the plasmon lies under 5 eV.", "At 633 nm, by axis, ε is −1.5 + 25i across c and 16 + 23i along c. Depending on the polarisation, it reflects 58% across c and 51% along c, a contrast of 7 points.", "Between 0.5 and 5 eV, a small sphere of it in water absorbs with its most prominent peak at 1.35 eV, where its cross-section for each volume is 12 μm² per μm³ and ε is −2.6 + 6.1i for the polarisation that absorbs most. By 5 eV that cross-section has risen further, to 47. The sphere's plasmon needs ε₁ near −3.5 and a small ε₂.", "From 1.91 eV to 3.09 eV, ε₁ is negative for one polarisation and positive for another, and that is the widest of several such stretches. But to count as hyperbolic it has to be larger in size than ε₂ in both, and no such range is 0.05 eV wide. Within that stretch it comes nearest at 2.71 eV, where ε is −3.5 + 13i across c and 3.6 + 13i along c."]}, "run_times": {"this_property": ["r²SCAN single point with independent-particle optics (10 atoms, 450 k-points, 225-point k-mesh for the optics, 145 bands, k·p interpolation between the k-points): 2.5 min on 4 vCPUs (Intel Xeon)."]}}